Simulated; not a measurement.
{"fragment": "Ni(iPr-dad)", "formula": "NiC8H16N2", "abbreviations": {"iPr-dad": "1,4-diisopropyl-1,4-diazabutadiene, C8H16N2"}, "face": "NiSi(010)", "about": "Part of a network of reactions for the thermal atomic layer deposition of NiSi on itself. The slab was cut from the crystal at rev-vdW-DF2's lattice (a = 5.156, b = 3.364, c = 5.600 Å), and is 6.7 Å thick, with its lowest 40% of atoms held and Ni and Si outermost. In rev-vdW-DF2 its surface energy is 16% above that of the lowest face that was tried, (111), at chemical potentials midway between those of the film's equilibria with its two neighbouring solids. In rev-vdW-DF2's tests of this slab with Cl, CO and an adatom, a finer k-mesh than the energies' moved an energy of adsorption by up to 0.01 eV (0.9%), a wider cell (where the site was the same) by 0.05 eV (3.9%), and more held layers by 0.03 eV (2.3%), where the percentages are of those energies' mean size. Large adsorbates in the wide cell also shift the top atoms sideways, by up to 0.5 Å, which those tests don't cover. ", "method": "Plane-wave PAW DFT. rev-vdW-DF2 made the structures and vibrations, from starts that learned potentials proposed, and r²SCAN+rVV10, optB88-vdW and RPBE are single points on those structures. optB88-vdW is close kin to rev-vdW-DF2, so their agreement shows little, and RPBE has no dispersion, so it binds large fragments too weakly. A star marks what is adsorbed. Each fragment is alone in its cell on a clean face, where a film that grows is crowded and rough. Energies are electronic, with no zero-point energy unless they say so. The slab is Ni60Si60, with its lowest 48 atoms held, in a cell of 1.73 nm² by 25 Å, with a dipole correction. Its k-mesh is 2×2 shifted for structures and 3×3 shifted for energies, which are extrapolated from a Gaussian smearing of 0.2 eV. Each energy had a search for lower electronic states. rev-vdW-DF2's also tested for a magnet, and the other methods have spin only where it found one. Free molecules and solids were relaxed in rev-vdW-DF2 too, in cells and meshes of their own, and each method has one cutoff for them and the slab. Atoms count as bonded within 1.22 times the sum of their covalent radii plus 0.1 Å, and hollows of different stacking aren't told apart. Wavenumbers are with the slab held still, so by the reduced mass the stretch of a bond to one of its atoms is too low, by up to about half where that atom is much the lighter.", "search": "The learned potential PET-MAD relaxed 112 starts, which were made by docking it at random sites. It then tried 96 changes to the lowest. Another learned potential relaxed 144 more starts. DFT relaxed 4 of the proposed structures.", "known_errors": ["Against 9 binding energies of H, O and small molecules on Ru, Rh and Ir, derived from measurements, the mean absolute error was 0.33 eV (29% of the mean size) in rev-vdW-DF2, 0.49 (43%) in r²SCAN+rVV10, 0.33 (29%) in optB88-vdW and 0.29 (25%) in RPBE. In rev-vdW-DF2, all of them were too strong. RPBE's error is mostly that of NH₃ and two alkanes, which it binds too weakly or not at all. In rev-vdW-DF2, 7 differences between them of over 0.2 eV (0.61 on average) were 25% off, and 100% had the right sign. So rev-vdW-DF2 missed our pass mark (0.2 eV and 25%, with differences under 50% off and 85% right in sign). Trends between faces are barely tested. No measured case had a halogen, a precursor or a large ligand, or was on Mo or a compound.", "In all 26 whole reactions that were checked against tabulated enthalpies (of metal halides, carbonyls and RuO₄), all four methods put the way from the gaseous precursor to the film too far uphill, by a mean 1.6 to 1.9 eV a molecule (47% to 57% of the mean size). Their spread doesn't show this error, and how it's shared among the steps is unknown.", "A random 75 early fragments were searched again, about three times as hard and from another seed. In rev-vdW-DF2 that found a state over 0.1 eV lower (3% of a mean formation energy) in 6 of them, by at most 0.8 eV. The larger ones among them had had about 50 to 65 starts on PET-MAD, where later ones have 112."], "first_starts_that_became_something_else_on_PET-MAD": {"NiH(CH3CH(CH3)NCHCNCH(CH3)CH3)*": 2, "Ni(CH3CH(CH3)NCHCNCH(CH3)CH3)* + H*": 1, "Ni(CH3CH(CH3)NCHCHNC(CH3)CH3)* + H*": 1}, "formation_energy_eV": {"reaction": "Ni(solid) + 8 CH4(g) + 2 NH3(g) → Ni(iPr-dad)* + 11 H2(g)", "rev-vdW-DF2": 4.79, "r²SCAN+rVV10": 5.48, "optB88-vdW": 4.72, "signs": "agree"}, "in_rev-vdW-DF2": {"bonded": "Ni to 3 Ni and 4 Si; N to 1 Si (×2)", "bonds_to_the_slab_Å": {"Ni1–Si(s)": [2.25, 2.26, 2.41, 2.76], "Ni1–Ni(s)": [2.45, 2.5, 2.66], "N12–Si(s)": [1.86], "N17–Si(s)": [1.76]}, "own_bonds_Å": {"C2–C6": 1.53, "C6–C8": 1.52, "Ni1–N12": 2.09, "C6–N12": 1.52, "N12–C13": 1.42, "C13–C15": 1.35, "C15–N17": 1.38, "N17–C18": 1.49, "C18–C20": 1.53, "C18–C24": 1.53}, "bader_charge_e": -1.44, "bader_charges_e": {"Ni1": -0.1, "C2": 0.01, "C6": 0.3, "C8": 0.02, "N12": -1.34, "C13": 0.29, "C15": 0.39, "N17": -1.43, "C18": 0.32, "C20": 0.01, "C24": 0.02}, "work_function_eV": {"clean": 5.02, "with_it": 4.25}, "d_band_centre_of_the_bonded_atoms_when_clean_eV": -2.11, "largest_move_of_a_slab_atom_Å": 0.68, "poses_and_their_eV_above_it_on_the_structures_mesh": [["Ni to 4 Ni and 3 Si; C to 1 Ni; N to 2 Si", -0.01], ["Ni to 3 Ni and 4 Si; N to 1 Si (×2)", 0.0], ["Ni to 3 Ni and 4 Si; N to 1 Si (×2)", 0.09]], "structure_Å": "Ni1 0.00 0.00 0.49; C2 -3.00 1.57 3.27; H3 -3.82 0.95 3.65; H4 -2.61 2.16 4.11; H5 -3.42 2.26 2.52; C6 -1.95 0.65 2.65; H7 -2.47 -0.04 1.96; C8 -1.21 -0.17 3.71; H9 -0.52 -0.88 3.24; H10 -1.93 -0.73 4.32; H11 -0.64 0.49 4.37; N12 -0.93 1.36 1.77; C13 -0.34 2.47 2.43; H14 -1.04 3.07 3.02; C15 0.94 2.90 2.44; H16 1.12 3.78 3.08; N17 2.07 2.41 1.81; C18 3.33 2.48 2.60; H19 4.13 2.23 1.88; C20 3.63 3.88 3.15; H21 3.53 4.64 2.36; H22 4.67 3.90 3.51; H23 2.98 4.15 4.00; C24 3.32 1.41 3.69; H25 3.18 0.42 3.25; H26 4.28 1.42 4.24; H27 2.51 1.60 4.41; Si(s) 0.65 -0.82 -1.51; Ni(s) -1.83 -0.01 -1.45; Ni(s) 0.35 1.53 -1.45; Si(s) -1.54 1.80 0.07; Si(s) 2.13 1.73 0.18; Si(s) -1.25 -1.82 0.04; Ni(s) 2.36 -0.54 0.11"}, "doubts": ["Some of these results are doubtful; see the notes after them."], "notes_on_the_results": {"doubts": ["It moves distant atoms of the slab by up to 0.43 Å, so its energy may include a change of the face itself."]}, "run_times": ["a search for a fragment's poses with the learned potential PET-MAD (147 atoms): 1,332 s on 16 vCPUs (AMD EPYC).", "relaxations with a learned potential, and not DFT (147 atoms): 47 s on one shared H100.", "rev-vdW-DF2 relaxation of a slab, 5 runs (120 to 147 atoms): 128 to 1,266 s each on 16 vCPUs (AMD EPYC, Intel Xeon).", "rev-vdW-DF2 single point on a slab, with a search for lower electronic states, 2 runs (120 atoms): 95 to 746 s each on 16 vCPUs (Intel Xeon).", "r²SCAN+rVV10 single point on a slab, with a search for lower electronic states, 2 runs (120 to 147 atoms): 421 to 472 s each on 16 vCPUs (AMD EPYC, Intel Xeon).", "optB88-vdW single point on a slab, with a search for lower electronic states, 2 runs (120 to 147 atoms): 103 to 124 s each on 16 vCPUs (AMD EPYC).", "RPBE single point on a slab, with a search for lower electronic states, 2 runs (120 to 147 atoms): 93 to 119 s each on 16 vCPUs (AMD EPYC, Intel Xeon).", "a run of the DFT code that needed more memory, 2 runs (147 atoms): 514 to 547 s each on 16 vCPUs (AMD EPYC).", "rev-vdW-DF2 single point on a slab, with a search for lower electronic states, 2 runs (147 atoms): 245 to 336 s each on 32 vCPUs (AMD EPYC, Intel Xeon).", "rev-vdW-DF2 force constants of an adsorbate by finite differences in the DFT code, 5 runs (147 atoms): 1,009 to 2,154 s each on 16 vCPUs (AMD EPYC, Intel Xeon)."]}